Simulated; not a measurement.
{"material": "amorphous Hf₀.₆Be₀.₄O₁.₆ on GaN", "family": "amorphous insulators on GaN and silicon carbide", "design": {"channel": "GaN", "host": "Hf", "guest": "Be", "share": 0.4, "nitrogen": 0}, "what": "one periodic stack of amorphous Hf₀.₆Be₀.₄O₁.₆ and GaN(0001), with two interfaces", "formula": "Be18Ga120Hf27H18N120O81", "method": "Quenched from the melt with the learned potential PET-MAD, and partly relaxed in r²SCAN with the channel's inner planes held. The barriers use this stack's line-up, HSE06 edges for the channel, and dielectric-dependent PBE0 edges for the vibrating glass. The channel is two mirrored halves, whose backs are capped with hydrogen and face each other across a gap.", "check_against_measurements": {"summary": "Barriers for holes were compared with 18 photoemission values from three groups, mostly of simple oxides on GaN. A change of insulator within one group's values was 0.63 eV off, against 1.03 eV for predicting no change, but among the metal oxides alone it was hardly better than predicting no change. Barriers for electrons failed the same check (1.6 eV off, no better than no change), and oxynitrides, the interface's own dipole and the other properties are unchecked.", "properties": {"barrier for holes": {"bar": "missed, with an error in a change of 0.63 eV, where 0.5 was allowed and predicting no change gives 1.03", "least_change_taken_as_resolved": "0.65 eV"}}, "failed": {"barrier for electrons": "an error in a change of 1.63 eV, against a bar of 0.50 and 1.60 for predicting no change"}}, "known_limit": "Against 12 measured cases on GaN and SiC, ten of this method's conduction edges were within about 0.8 eV, as often high as low. MgO's was about 3 eV too low, and that of an oxide of Al and Ti 1.5 eV too high. So a change in the barrier for electrons between insulators was no better than predicting none.", "caveats": ["By our own rule, a cell is partly crystallised if its cations' strongest Bragg peak is over half a perfect crystal's. Glassy ones have 0.15 to 0.4 of it, and some lie between.", "The hybrid's gaps of these glasses can miss those of real films by about 2 eV either way. Silica's is 9.9 eV against a measured 8.9 (Afanas'ev and Stesmans, 2000), and MgO's barriers on GaN are 2.3 eV for holes and 0.1 for electrons, against a measured 1.2 and 2.8 (Supardan and colleagues, 2019)."], "against_photoemission": "This very pair wasn't compared. In the check's HfO₂ on GaN, the barrier for holes is 0.31 eV above the median of 2 series of measurements (whose values span 1.3 eV). This design may miss by another amount.", "quench_ps": 13.8, "partly_crystallised": false, "strongest_bragg_peak_of_the_cations": 0.232, "barriers_ev": {"electrons": 1.765, "holes": 1.398}, "r2scan_gap_at_one_k_point_ev": 2.381, "largest_force_left_ev_angstrom": 0.058, "structure_from_learned_potential": {"lattice_angstrom": [[9.567, 5.524, 0.0], [-9.567, 5.524, 0.0], [0.0, 0.0, 44.219]], "sites_fractional": [["Ga", 0.9949, 0.4934, 0.6337], ["Ga", 0.1612, 0.8256, 0.6325], ["Ga", 0.0064, 0.006, 0.6348], ["Ga", 0.1648, 0.3302, 0.6344], ["Ga", 0.3283, 0.6621, 0.6357], ["Ga", 0.331, 0.1627, 0.6346], ["Ga", 0.4952, 0.5008, 0.6344], ["Ga", 0.6681, 0.8344, 0.6343], ["Ga", 0.5004, 0.9977, 0.6349], ["Ga", 0.6659, 0.3308, 0.6351], ["Ga", 0.827, 0.6629, 0.6341], ["Ga", 0.8316, 0.1671, 0.6342], ["N", 0.163, 0.6597, 0.6195], ["N", 0.3312, 0.9952, 0.6206], ["N", 0.1702, 0.1677, 0.6187], ["N", 0.3296, 0.4986, 0.6199], ["N", 0.4975, 0.8296, 0.6211], ["N", 0.4992, 0.3329, 0.6212], ["N", 0.6624, 0.6661, 0.6194], ["N", 0.8361, 0.0016, 0.6206], ["N", 0.664, 0.1658, 0.6196], ["N", 0.8307, 0.4982, 0.6201], ["N", 0.9947, 0.8315, 0.6203], ["N", 0.9986, 0.3302, 0.6196], ["Ga", 0.1666, 0.6653, 0.5756], ["Ga", 0.3335, 0.9998, 0.576], ["Ga", 0.1673, 0.1669, 0.5754], ["Ga", 0.3328, 0.4999, 0.576], ["Ga", 0.4995, 0.8325, 0.5764], ["Ga", 0.5, 0.3334, 0.5764], ["Ga", 0.6659, 0.6667, 0.5757], ["Ga", 0.8341, 0.0004, 0.5761], ["Ga", 0.6664, 0.1668, 0.5758], ["Ga", 0.8329, 0.4997, 0.5758], ["Ga", 0.9989, 0.8333, 0.576], ["Ga", 0.0001, 0.3328, 0.5757], ["N", 0.0, 0.5, 0.5613], ["N", 0.1667, 0.8333, 0.5613], ["N", 0.0, 0.0, 0.5613], ["N", 0.1667, 0.3333, 0.5613], ["N", 0.3333, 0.6667, 0.5613], ["N", 0.3333, 0.1667, 0.5613], ["N", 0.5, 0.5, 0.5613], ["N", 0.6667, 0.8333, 0.5613], ["N", 0.5, 0.0, 0.5613], ["N", 0.6667, 0.3333, 0.5613], ["N", 0.8333, 0.6667, 0.5613], ["N", 0.8333, 0.1667, 0.5613], ["Ga", 0.0, 0.5, 0.517], ["Ga", 0.1667, 0.8333, 0.517], ["Ga", 0.0, 0.0, 0.517], ["Ga", 0.1667, 0.3333, 0.517], ["Ga", 0.3333, 0.6667, 0.517], ["Ga", 0.3333, 0.1667, 0.517], ["Ga", 0.5, 0.5, 0.517], ["Ga", 0.6667, 0.8333, 0.517], ["Ga", 0.5, 0.0, 0.517], ["Ga", 0.6667, 0.3333, 0.517], ["Ga", 0.8333, 0.6667, 0.517], ["Ga", 0.8333, 0.1667, 0.517], ["N", 0.1667, 0.6667, 0.5026], ["N", 0.3333, 1.0, 0.5026], ["N", 0.1667, 0.1667, 0.5026], ["N", 0.3333, 0.5, 0.5026], ["N", 0.5, 0.8333, 0.5026], ["N", 0.5, 0.3333, 0.5026], ["N", 0.6667, 0.6667, 0.5026], ["N", 0.8333, 1.0, 0.5026], ["N", 0.6667, 0.1667, 0.5026], ["N", 0.8333, 0.5, 0.5026], ["N", 0.0, 0.8333, 0.5026], ["N", 1.0, 0.3333, 0.5026], ["Ga", 0.1667, 0.6667, 0.4583], ["Ga", 0.3333, 1.0, 0.4583], ["Ga", 0.1667, 0.1667, 0.4583], ["Ga", 0.3333, 0.5, 0.4583], ["Ga", 0.5, 0.8333, 0.4583], ["Ga", 0.5, 0.3333, 0.4583], ["Ga", 0.6667, 0.6667, 0.4583], ["Ga", 0.8333, 1.0, 0.4583], ["Ga", 0.6667, 0.1667, 0.4583], ["Ga", 0.8333, 0.5, 0.4583], ["Ga", 0.0, 0.8333, 0.4583], ["Ga", 1.0, 0.3333, 0.4583], ["N", 0.0, 0.5, 0.4438], ["N", 0.1667, 0.8333, 0.4438], ["N", 0.0, 0.0, 0.4438], ["N", 0.1667, 0.3333, 0.4438], ["N", 0.3333, 0.6667, 0.4438], ["N", 0.3333, 0.1667, 0.4438], ["N", 0.5, 0.5, 0.4438], ["N", 0.6667, 0.8333, 0.4438], ["N", 0.5, 0.0, 0.4438], ["N", 0.6667, 0.3333, 0.4438], ["N", 0.8333, 0.6667, 0.4438], ["N", 0.8333, 0.1667, 0.4438], ["Ga", 0.0, 0.5, 0.3996], ["Ga", 0.1667, 0.8333, 0.3996], ["Ga", 0.0, 0.0, 0.3996], ["Ga", 0.1667, 0.3333, 0.3996], ["Ga", 0.3333, 0.6667, 0.3996], ["Ga", 0.3333, 0.1667, 0.3996], ["Ga", 0.5, 0.5, 0.3996], ["Ga", 0.6667, 0.8333, 0.3996], ["Ga", 0.5, 0.0, 0.3996], ["Ga", 0.6667, 0.3333, 0.3996], ["Ga", 0.8333, 0.6667, 0.3996], ["Ga", 0.8333, 0.1667, 0.3996], ["N", 0.1667, 0.6667, 0.3851], ["N", 0.3333, 1.0, 0.3851], ["N", 0.1667, 0.1667, 0.3851], ["N", 0.3333, 0.5, 0.3851], ["N", 0.5, 0.8333, 0.3851], ["N", 0.5, 0.3333, 0.3851], ["N", 0.6667, 0.6667, 0.3851], ["N", 0.8333, 1.0, 0.3851], ["N", 0.6667, 0.1667, 0.3851], ["N", 0.8333, 0.5, 0.3851], ["N", 0.0, 0.8333, 0.3851], ["N", 1.0, 0.3333, 0.3851], ["H", 0.3333, 1.0, 0.362], ["H", 0.1667, 0.1667, 0.362], ["H", 0.3333, 0.5, 0.362], ["H", 0.5, 0.8333, 0.362], ["H", 0.6667, 0.6667, 0.362], ["H", 0.6667, 0.1667, 0.362], ["H", 0.8333, 0.5, 0.362], ["H", 0.0, 0.8333, 0.362], ["H", 1.0, 0.3333, 0.362], ["Ga", 0.0037, 0.4973, 0.0005], ["Ga", 0.1728, 0.8348, 0.0023], ["Ga", 0.0055, 0.9963, 0.9986], ["Ga", 0.1652, 0.3296, 0.0021], ["Ga", 0.3376, 0.6711, 0.9984], ["Ga", 0.3353, 0.165, 0.0006], ["Ga", 0.5011, 0.4993, 0.0005], ["Ga", 0.6666, 0.829, 0.0], ["Ga", 0.506, 0.9999, 0.0005], ["Ga", 0.663, 0.3249, 0.9977], ["Ga", 0.8351, 0.6653, 0.0013], ["Ga", 0.8352, 0.1607, 0.0006], ["N", 0.1693, 0.6655, 0.0148], ["N", 0.3401, 0.0023, 0.015], ["N", 0.1669, 0.1622, 0.0149], ["N", 0.3341, 0.5014, 0.0136], ["N", 0.5031, 0.8318, 0.0151], ["N", 0.5011, 0.3327, 0.0141], ["N", 0.6661, 0.6639, 0.015], ["N", 0.8365, 0.9932, 0.0139], ["N", 0.6719, 0.1662, 0.0148], ["N", 0.8323, 0.4942, 0.0127], ["N", 0.0033, 0.8317, 0.0148], ["N", 0.9991, 0.3298, 0.0154], ["Ga", 0.1675, 0.6663, 0.0588], ["Ga", 0.3349, 0.0008, 0.059], ["Ga", 0.1664, 0.1654, 0.0589], ["Ga", 0.3339, 0.5012, 0.0583], ["Ga", 0.5003, 0.833, 0.0587], ["Ga", 0.5006, 0.3334, 0.0584], ["Ga", 0.6663, 0.6666, 0.0589], ["Ga", 0.8338, 0.9988, 0.0584], ["Ga", 0.6675, 0.167, 0.0586], ["Ga", 0.8327, 0.4984, 0.0579], ["Ga", 0.0004, 0.8337, 0.0589], ["Ga", 0.9995, 0.3328, 0.0591], ["N", 0.0, 0.5, 0.0732], ["N", 0.1667, 0.8333, 0.0732], ["N", 0.0, 0.0, 0.0732], ["N", 0.1667, 0.3333, 0.0732], ["N", 0.3333, 0.6667, 0.0732], ["N", 0.3333, 0.1667, 0.0732], ["N", 0.5, 0.5, 0.0732], ["N", 0.6667, 0.8333, 0.0732], ["N", 0.5, 0.0, 0.0732], ["N", 0.6667, 0.3333, 0.0732], ["N", 0.8333, 0.6667, 0.0732], ["N", 0.8333, 0.1667, 0.0732], ["Ga", 0.0, 0.5, 0.1175], ["Ga", 0.1667, 0.8333, 0.1175], ["Ga", 0.0, 0.0, 0.1175], ["Ga", 0.1667, 0.3333, 0.1175], ["Ga", 0.3333, 0.6667, 0.1175], ["Ga", 0.3333, 0.1667, 0.1175], ["Ga", 0.5, 0.5, 0.1175], ["Ga", 0.6667, 0.8333, 0.1175], ["Ga", 0.5, 0.0, 0.1175], ["Ga", 0.6667, 0.3333, 0.1175], ["Ga", 0.8333, 0.6667, 0.1175], ["Ga", 0.8333, 0.1667, 0.1175], ["N", 0.1667, 0.6667, 0.1319], ["N", 0.3333, 1.0, 0.1319], ["N", 0.1667, 0.1667, 0.1319], ["N", 0.3333, 0.5, 0.1319], ["N", 0.5, 0.8333, 0.1319], ["N", 0.5, 0.3333, 0.1319], ["N", 0.6667, 0.6667, 0.1319], ["N", 0.8333, 1.0, 0.1319], ["N", 0.6667, 0.1667, 0.1319], ["N", 0.8333, 0.5, 0.1319], ["N", 0.0, 0.8333, 0.1319], ["N", 1.0, 0.3333, 0.1319], ["Ga", 0.1667, 0.6667, 0.1762], ["Ga", 0.3333, 1.0, 0.1762], ["Ga", 0.1667, 0.1667, 0.1762], ["Ga", 0.3333, 0.5, 0.1762], ["Ga", 0.5, 0.8333, 0.1762], ["Ga", 0.5, 0.3333, 0.1762], ["Ga", 0.6667, 0.6667, 0.1762], ["Ga", 0.8333, 1.0, 0.1762], ["Ga", 0.6667, 0.1667, 0.1762], ["Ga", 0.8333, 0.5, 0.1762], ["Ga", 0.0, 0.8333, 0.1762], ["Ga", 1.0, 0.3333, 0.1762], ["N", 0.0, 0.5, 0.1907], ["N", 0.1667, 0.8333, 0.1907], ["N", 0.0, 0.0, 0.1907], ["N", 0.1667, 0.3333, 0.1907], ["N", 0.3333, 0.6667, 0.1907], ["N", 0.3333, 0.1667, 0.1907], ["N", 0.5, 0.5, 0.1907], ["N", 0.6667, 0.8333, 0.1907], ["N", 0.5, 0.0, 0.1907], ["N", 0.6667, 0.3333, 0.1907], ["N", 0.8333, 0.6667, 0.1907], ["N", 0.8333, 0.1667, 0.1907], ["Ga", 0.0, 0.5, 0.2349], ["Ga", 0.1667, 0.8333, 0.2349], ["Ga", 0.0, 0.0, 0.2349], ["Ga", 0.1667, 0.3333, 0.2349], ["Ga", 0.3333, 0.6667, 0.2349], ["Ga", 0.3333, 0.1667, 0.2349], ["Ga", 0.5, 0.5, 0.2349], ["Ga", 0.6667, 0.8333, 0.2349], ["Ga", 0.5, 0.0, 0.2349], ["Ga", 0.6667, 0.3333, 0.2349], ["Ga", 0.8333, 0.6667, 0.2349], ["Ga", 0.8333, 0.1667, 0.2349], ["N", 0.1667, 0.6667, 0.2494], ["N", 0.3333, 1.0, 0.2494], ["N", 0.1667, 0.1667, 0.2494], ["N", 0.3333, 0.5, 0.2494], ["N", 0.5, 0.8333, 0.2494], ["N", 0.5, 0.3333, 0.2494], ["N", 0.6667, 0.6667, 0.2494], ["N", 0.8333, 1.0, 0.2494], ["N", 0.6667, 0.1667, 0.2494], ["N", 0.8333, 0.5, 0.2494], ["N", 0.0, 0.8333, 0.2494], ["N", 1.0, 0.3333, 0.2494], ["H", 0.3333, 1.0, 0.2725], ["H", 0.1667, 0.1667, 0.2725], ["H", 0.3333, 0.5, 0.2725], ["H", 0.5, 0.8333, 0.2725], ["H", 0.6667, 0.6667, 0.2725], ["H", 0.6667, 0.1667, 0.2725], ["H", 0.8333, 0.5, 0.2725], ["H", 0.0, 0.8333, 0.2725], ["H", 1.0, 0.3333, 0.2725], ["Hf", 0.4331, 0.6253, 0.7099], ["O", 0.0161, 0.7132, 0.7251], ["O", 0.7846, 0.8104, 0.9032], ["O", 0.8688, 0.5654, 0.8079], ["Hf", 0.4569, 0.1045, 0.7064], ["O", 0.925, 0.2154, 0.8004], ["O", 0.3964, 0.8682, 0.7672], ["O", 0.6166, 0.2731, 0.9579], ["O", 0.2122, 0.3986, 0.9088], ["O", 0.3542, 0.7157, 0.957], ["Hf", 0.3263, 0.3351, 0.9353], ["Be", 0.7556, 0.761, 0.692], ["O", 0.8427, 0.7763, 0.8407], ["O", 0.1912, 0.8476, 0.9606], ["Hf", 0.5932, 0.1448, 0.9259], ["O", 0.2525, 0.3367, 0.8158], ["Be", 0.8027, 0.7962, 0.8], ["O", 0.1649, 0.3094, 0.675], ["Be", 0.3698, 0.8273, 0.7321], ["O", 0.5357, 0.9943, 0.96], ["O", 0.4633, 0.2943, 0.7228], ["O", 0.1761, 0.0403, 0.7337], ["O", 0.8198, 0.6798, 0.9608], ["Be", 0.4901, 0.0243, 0.7854], ["O", 0.1975, 0.0731, 0.8011], ["Be", 0.5982, 0.9038, 0.8735], ["O", 0.2869, 0.6972, 0.8992], ["O", 0.6322, 0.0264, 0.792], ["O", 0.7538, 0.922, 0.7487], ["O", 0.9195, 0.9604, 0.7965], ["Hf", 0.938, 0.1109, 0.7648], ["O", 0.339, 0.1547, 0.6771], ["Be", 0.9828, 0.5791, 0.8297], ["O", 0.4222, 0.3226, 0.782], ["Hf", 0.7461, 0.1505, 0.8283], ["Hf", 0.7014, 0.0099, 0.7052], ["O", 0.1618, 0.463, 0.7818], ["O", 0.5175, 0.8393, 0.7233], ["O", 0.8932, 0.3494, 0.8469], ["Hf", 0.8343, 0.4245, 0.8849], ["O", 0.9756, 0.4681, 0.676], ["O", 0.6892, 0.848, 0.6765], ["O", 0.4357, 0.62, 0.7606], ["Be", 0.5425, 0.7364, 0.8295], ["O", 0.9605, 0.141, 0.9079], ["O", 0.3027, 0.9154, 0.7201], ["Hf", 0.68, 0.6372, 0.9321], ["O", 0.5623, 0.9139, 0.9107], ["O", 0.1201, 0.7575, 0.7788], ["O", 0.8133, 0.1705, 0.6754], ["Hf", 0.2446, 0.9636, 0.7695], ["O", 0.1176, 0.5841, 0.8227], ["Be", 0.3236, 0.2382, 0.8104], ["O", 0.1625, 0.3183, 0.9607], ["O", 0.6804, 0.4649, 0.8535], ["Hf", 0.2015, 0.9927, 0.9286], ["O", 0.8613, 0.1468, 0.9597], ["Hf", 0.3823, 0.0308, 0.8515], ["Hf", 0.0416, 0.984, 0.8322], ["Be", 0.5698, 0.3046, 0.8482], ["O", 0.5904, 0.2681, 0.888], ["O", 0.9831, 0.4747, 0.7351], ["O", 0.3045, 0.6446, 0.6778], ["O", 0.3145, 0.1621, 0.9585], ["Hf", 0.0064, 0.3153, 0.9302], ["O", 0.0914, 0.7921, 0.9092], ["Hf", 0.2686, 0.3109, 0.868], ["O", 0.6412, 0.6616, 0.7205], ["O", 0.883, 0.8534, 0.7136], ["O", 0.5214, 0.0083, 0.6765], ["O", 0.4867, 0.509, 0.6766], ["Be", 0.7803, 0.7866, 0.7409], ["O", 0.2377, 0.1678, 0.904], ["Be", 0.8117, 0.6074, 0.8393], ["O", 0.1564, 0.9104, 0.8556], ["Hf", 0.2497, 0.6728, 0.7864], ["O", 0.5956, 0.7619, 0.8619], ["O", 0.587, 0.1863, 0.8337], ["O", 0.7817, 0.6448, 0.6751], ["Hf", 0.167, 0.6785, 0.9349], ["O", 0.374, 0.0017, 0.908], ["O", 0.3237, 0.4263, 0.7232], ["Be", 0.4072, 0.8591, 0.8959], ["O", 0.499, 0.4971, 0.9572], ["Be", 0.2057, 0.5318, 0.889], ["O", 0.0126, 0.9828, 0.9548], ["O", 0.1271, 0.782, 0.6731], ["Be", 0.47, 0.263, 0.7572], ["O", 0.4171, 0.7286, 0.8119], ["O", 0.6563, 0.8238, 0.9566], ["O", 0.9524, 0.6261, 0.8612], ["Be", 0.0663, 0.7713, 0.8751], ["O", 0.65, 0.761, 0.8038], ["O", 0.6716, 0.3401, 0.6781], ["Hf", 0.1163, 0.6255, 0.7027], ["O", 0.2616, 0.6616, 0.7342], ["O", 0.4525, 0.1164, 0.7606], ["Be", 0.7427, 0.7867, 0.8677], ["Be", 0.5218, 0.8533, 0.9455], ["O", 0.7344, 0.0306, 0.8595], ["O", 0.0403, 0.5, 0.9592], ["Hf", 0.3046, 0.4103, 0.7691], ["Hf", 0.9042, 0.6007, 0.7621], ["O", 0.2218, 0.4667, 0.8584], ["Hf", 0.8325, 0.3275, 0.7087], ["O", 0.4583, 0.4253, 0.8965], ["O", 0.8029, 0.2712, 0.9144], ["O", 0.3621, 0.979, 0.8091], ["Hf", 0.631, 0.4784, 0.7013], ["O", 0.0629, 0.0307, 0.6749], ["O", 0.4558, 0.9104, 0.8623], ["O", 0.1346, 0.2285, 0.7509], ["O", 0.6457, 0.1528, 0.7225], ["O", 0.7333, 0.518, 0.9089], ["Hf", 0.567, 0.8284, 0.7729], ["Hf", 0.0874, 0.3857, 0.8241], ["Hf", 0.2281, 0.2292, 0.7048], ["O", 0.8744, 0.1752, 0.7291], ["O", 0.393, 0.2394, 0.8445], ["O", 0.0406, 0.4909, 0.902], ["O", 0.0808, 0.1536, 0.8526], ["Hf", 0.8538, 0.9826, 0.9332], ["Be", 0.596, 0.4204, 0.889], ["O", 0.746, 0.4569, 0.7347], ["Hf", 0.0728, 0.8928, 0.7023], ["O", 0.8228, 0.7244, 0.7688]]}, "structure_after_r2scan": {"lattice_angstrom": [[9.567, 5.524, 0.0], [-9.567, 5.524, 0.0], [0.0, 0.0, 44.219]], "sites_fractional": [["Ga", 0.9954, 0.4957, 0.634], ["Ga", 0.1608, 0.8278, 0.6329], ["Ga", 0.0052, 0.0057, 0.6335], ["Ga", 0.1644, 0.331, 0.6346], ["Ga", 0.328, 0.6643, 0.6359], ["Ga", 0.3297, 0.1649, 0.6348], ["Ga", 0.495, 0.5028, 0.6345], ["Ga", 0.6673, 0.836, 0.6344], ["Ga", 0.4997, 0.0005, 0.635], ["Ga", 0.6656, 0.3333, 0.6352], ["Ga", 0.8277, 0.6659, 0.634], ["Ga", 0.8313, 0.1688, 0.6343], ["N", 0.1629, 0.6619, 0.6197], ["N", 0.3304, 0.9975, 0.6208], ["N", 0.1701, 0.1698, 0.6184], ["N", 0.3292, 0.5004, 0.6201], ["N", 0.4972, 0.8319, 0.6212], ["N", 0.4988, 0.3349, 0.6213], ["N", 0.6624, 0.668, 0.6195], ["N", 0.8348, 0.0029, 0.6204], ["N", 0.6641, 0.1682, 0.6196], ["N", 0.8309, 0.5001, 0.6204], ["N", 0.995, 0.8319, 0.6197], ["N", 0.9987, 0.3322, 0.6199], ["Ga", 0.1665, 0.6656, 0.5758], ["Ga", 0.3333, 0.0001, 0.5762], ["Ga", 0.1676, 0.1675, 0.5753], ["Ga", 0.3327, 0.5001, 0.5761], ["Ga", 0.4993, 0.8329, 0.5765], ["Ga", 0.4999, 0.3337, 0.5765], ["Ga", 0.666, 0.6669, 0.5757], ["Ga", 0.8338, 0.0006, 0.5761], ["Ga", 0.6664, 0.1672, 0.5758], ["Ga", 0.833, 0.5, 0.576], ["Ga", 0.9989, 0.8331, 0.5757], ["Ga", 0.0002, 0.3331, 0.5759], ["N", 0.0, 0.5, 0.5613], ["N", 0.1667, 0.8333, 0.5613], ["N", 0.0, 0.0, 0.5613], ["N", 0.1667, 0.3333, 0.5613], ["N", 0.3333, 0.6667, 0.5613], ["N", 0.3333, 0.1667, 0.5613], ["N", 0.5, 0.5, 0.5613], ["N", 0.6667, 0.8333, 0.5613], ["N", 0.5, 0.0, 0.5613], ["N", 0.6667, 0.3333, 0.5613], ["N", 0.8333, 0.6667, 0.5613], ["N", 0.8333, 0.1667, 0.5613], ["Ga", 0.0, 0.5, 0.517], ["Ga", 0.1667, 0.8333, 0.517], ["Ga", 0.0, 0.0, 0.517], ["Ga", 0.1667, 0.3333, 0.517], ["Ga", 0.3333, 0.6667, 0.517], ["Ga", 0.3333, 0.1667, 0.517], ["Ga", 0.5, 0.5, 0.517], ["Ga", 0.6667, 0.8333, 0.517], ["Ga", 0.5, 0.0, 0.517], ["Ga", 0.6667, 0.3333, 0.517], ["Ga", 0.8333, 0.6667, 0.517], ["Ga", 0.8333, 0.1667, 0.517], ["N", 0.1667, 0.6667, 0.5026], ["N", 0.3333, 1.0, 0.5026], ["N", 0.1667, 0.1667, 0.5026], ["N", 0.3333, 0.5, 0.5026], ["N", 0.5, 0.8333, 0.5026], ["N", 0.5, 0.3333, 0.5026], ["N", 0.6667, 0.6667, 0.5026], ["N", 0.8333, 1.0, 0.5026], ["N", 0.6667, 0.1667, 0.5026], ["N", 0.8333, 0.5, 0.5026], ["N", 0.0, 0.8333, 0.5026], ["N", 1.0, 0.3333, 0.5026], ["Ga", 0.1667, 0.6667, 0.4583], ["Ga", 0.3333, 1.0, 0.4583], ["Ga", 0.1667, 0.1667, 0.4583], ["Ga", 0.3333, 0.5, 0.4583], ["Ga", 0.5, 0.8333, 0.4583], ["Ga", 0.5, 0.3333, 0.4583], ["Ga", 0.6667, 0.6667, 0.4583], ["Ga", 0.8333, 1.0, 0.4583], ["Ga", 0.6667, 0.1667, 0.4583], ["Ga", 0.8333, 0.5, 0.4583], ["Ga", 0.0, 0.8333, 0.4583], ["Ga", 1.0, 0.3333, 0.4583], ["N", 0.0, 0.5, 0.4438], ["N", 0.1667, 0.8333, 0.4438], ["N", 0.0, 0.0, 0.4438], ["N", 0.1667, 0.3333, 0.4438], ["N", 0.3333, 0.6667, 0.4438], ["N", 0.3333, 0.1667, 0.4438], ["N", 0.5, 0.5, 0.4438], ["N", 0.6667, 0.8333, 0.4438], ["N", 0.5, 0.0, 0.4438], ["N", 0.6667, 0.3333, 0.4438], ["N", 0.8333, 0.6667, 0.4438], ["N", 0.8333, 0.1667, 0.4438], ["Ga", 0.0, 0.5, 0.3996], ["Ga", 0.1667, 0.8333, 0.3996], ["Ga", 0.0, 0.0, 0.3996], ["Ga", 0.1667, 0.3333, 0.3996], ["Ga", 0.3333, 0.6667, 0.3996], ["Ga", 0.3333, 0.1667, 0.3996], ["Ga", 0.5, 0.5, 0.3996], ["Ga", 0.6667, 0.8333, 0.3996], ["Ga", 0.5, 0.0, 0.3996], ["Ga", 0.6667, 0.3333, 0.3996], ["Ga", 0.8333, 0.6667, 0.3996], ["Ga", 0.8333, 0.1667, 0.3996], ["N", 0.1667, 0.6667, 0.3851], ["N", 0.3333, 1.0, 0.3851], ["N", 0.1667, 0.1667, 0.3851], ["N", 0.3333, 0.5, 0.3851], ["N", 0.5, 0.8333, 0.3851], ["N", 0.5, 0.3333, 0.3851], ["N", 0.6667, 0.6667, 0.3851], ["N", 0.8333, 1.0, 0.3851], ["N", 0.6667, 0.1667, 0.3851], ["N", 0.8333, 0.5, 0.3851], ["N", 0.0, 0.8333, 0.3851], ["N", 1.0, 0.3333, 0.3851], ["H", 0.3333, 1.0, 0.362], ["H", 0.1667, 0.1667, 0.362], ["H", 0.3333, 0.5, 0.362], ["H", 0.5, 0.8333, 0.362], ["H", 0.6667, 0.6667, 0.362], ["H", 0.6667, 0.1667, 0.362], ["H", 0.8333, 0.5, 0.362], ["H", 0.0, 0.8333, 0.362], ["H", 1.0, 0.3333, 0.362], ["Ga", 0.0045, 0.5002, 0.0003], ["Ga", 0.1727, 0.8373, 0.0019], ["Ga", 0.0049, 0.9982, 0.9982], ["Ga", 0.1656, 0.3317, 0.0019], ["Ga", 0.3379, 0.6739, 0.9981], ["Ga", 0.3355, 0.1672, 0.0003], ["Ga", 0.5014, 0.5013, 0.0004], ["Ga", 0.666, 0.8312, 0.9998], ["Ga", 0.5062, 0.0023, 0.0008], ["Ga", 0.6642, 0.3276, 0.9981], ["Ga", 0.8349, 0.6674, 0.001], ["Ga", 0.8352, 0.1637, 0.0005], ["N", 0.1701, 0.6685, 0.0147], ["N", 0.3399, 0.0043, 0.0149], ["N", 0.1669, 0.164, 0.0147], ["N", 0.3345, 0.5037, 0.0135], ["N", 0.5032, 0.8337, 0.0151], ["N", 0.5013, 0.3346, 0.0141], ["N", 0.6664, 0.6662, 0.0149], ["N", 0.8366, 0.9957, 0.0136], ["N", 0.6723, 0.1682, 0.0151], ["N", 0.8335, 0.4973, 0.0128], ["N", 0.0032, 0.8338, 0.0146], ["N", 0.9998, 0.3324, 0.0151], ["Ga", 0.1676, 0.6668, 0.0586], ["Ga", 0.3348, 0.0011, 0.0589], ["Ga", 0.1663, 0.1656, 0.0587], ["Ga", 0.3339, 0.5015, 0.0582], ["Ga", 0.5003, 0.8331, 0.0587], ["Ga", 0.5004, 0.3335, 0.0584], ["Ga", 0.6663, 0.6669, 0.0588], ["Ga", 0.8339, 0.9991, 0.0582], ["Ga", 0.6676, 0.1672, 0.0587], ["Ga", 0.8329, 0.4989, 0.0579], ["Ga", 0.0003, 0.834, 0.0587], ["Ga", 0.9995, 0.3331, 0.059], ["N", 0.0, 0.5, 0.0732], ["N", 0.1667, 0.8333, 0.0732], ["N", 0.0, 0.0, 0.0732], ["N", 0.1667, 0.3333, 0.0732], ["N", 0.3333, 0.6667, 0.0732], ["N", 0.3333, 0.1667, 0.0732], ["N", 0.5, 0.5, 0.0732], ["N", 0.6667, 0.8333, 0.0732], ["N", 0.5, 0.0, 0.0732], ["N", 0.6667, 0.3333, 0.0732], ["N", 0.8333, 0.6667, 0.0732], ["N", 0.8333, 0.1667, 0.0732], ["Ga", 0.0, 0.5, 0.1175], ["Ga", 0.1667, 0.8333, 0.1175], ["Ga", 0.0, 0.0, 0.1175], ["Ga", 0.1667, 0.3333, 0.1175], ["Ga", 0.3333, 0.6667, 0.1175], ["Ga", 0.3333, 0.1667, 0.1175], ["Ga", 0.5, 0.5, 0.1175], ["Ga", 0.6667, 0.8333, 0.1175], ["Ga", 0.5, 0.0, 0.1175], ["Ga", 0.6667, 0.3333, 0.1175], ["Ga", 0.8333, 0.6667, 0.1175], ["Ga", 0.8333, 0.1667, 0.1175], ["N", 0.1667, 0.6667, 0.1319], ["N", 0.3333, 1.0, 0.1319], ["N", 0.1667, 0.1667, 0.1319], ["N", 0.3333, 0.5, 0.1319], ["N", 0.5, 0.8333, 0.1319], ["N", 0.5, 0.3333, 0.1319], ["N", 0.6667, 0.6667, 0.1319], ["N", 0.8333, 1.0, 0.1319], ["N", 0.6667, 0.1667, 0.1319], ["N", 0.8333, 0.5, 0.1319], ["N", 0.0, 0.8333, 0.1319], ["N", 1.0, 0.3333, 0.1319], ["Ga", 0.1667, 0.6667, 0.1762], ["Ga", 0.3333, 1.0, 0.1762], ["Ga", 0.1667, 0.1667, 0.1762], ["Ga", 0.3333, 0.5, 0.1762], ["Ga", 0.5, 0.8333, 0.1762], ["Ga", 0.5, 0.3333, 0.1762], ["Ga", 0.6667, 0.6667, 0.1762], ["Ga", 0.8333, 1.0, 0.1762], ["Ga", 0.6667, 0.1667, 0.1762], ["Ga", 0.8333, 0.5, 0.1762], ["Ga", 0.0, 0.8333, 0.1762], ["Ga", 1.0, 0.3333, 0.1762], ["N", 0.0, 0.5, 0.1907], ["N", 0.1667, 0.8333, 0.1907], ["N", 0.0, 0.0, 0.1907], ["N", 0.1667, 0.3333, 0.1907], ["N", 0.3333, 0.6667, 0.1907], ["N", 0.3333, 0.1667, 0.1907], ["N", 0.5, 0.5, 0.1907], ["N", 0.6667, 0.8333, 0.1907], ["N", 0.5, 0.0, 0.1907], ["N", 0.6667, 0.3333, 0.1907], ["N", 0.8333, 0.6667, 0.1907], ["N", 0.8333, 0.1667, 0.1907], ["Ga", 0.0, 0.5, 0.2349], ["Ga", 0.1667, 0.8333, 0.2349], ["Ga", 0.0, 0.0, 0.2349], ["Ga", 0.1667, 0.3333, 0.2349], ["Ga", 0.3333, 0.6667, 0.2349], ["Ga", 0.3333, 0.1667, 0.2349], ["Ga", 0.5, 0.5, 0.2349], ["Ga", 0.6667, 0.8333, 0.2349], ["Ga", 0.5, 0.0, 0.2349], ["Ga", 0.6667, 0.3333, 0.2349], ["Ga", 0.8333, 0.6667, 0.2349], ["Ga", 0.8333, 0.1667, 0.2349], ["N", 0.1667, 0.6667, 0.2494], ["N", 0.3333, 1.0, 0.2494], ["N", 0.1667, 0.1667, 0.2494], ["N", 0.3333, 0.5, 0.2494], ["N", 0.5, 0.8333, 0.2494], ["N", 0.5, 0.3333, 0.2494], ["N", 0.6667, 0.6667, 0.2494], ["N", 0.8333, 1.0, 0.2494], ["N", 0.6667, 0.1667, 0.2494], ["N", 0.8333, 0.5, 0.2494], ["N", 0.0, 0.8333, 0.2494], ["N", 1.0, 0.3333, 0.2494], ["H", 0.3333, 1.0, 0.2725], ["H", 0.1667, 0.1667, 0.2725], ["H", 0.3333, 0.5, 0.2725], ["H", 0.5, 0.8333, 0.2725], ["H", 0.6667, 0.6667, 0.2725], ["H", 0.6667, 0.1667, 0.2725], ["H", 0.8333, 0.5, 0.2725], ["H", 0.0, 0.8333, 0.2725], ["H", 1.0, 0.3333, 0.2725], ["Hf", 0.4416, 0.641, 0.7097], ["O", 0.0135, 0.7196, 0.725], ["O", 0.7834, 0.8168, 0.9029], ["O", 0.8628, 0.5683, 0.8081], ["Hf", 0.4607, 0.1158, 0.7063], ["O", 0.9294, 0.2307, 0.7996], ["O", 0.3962, 0.8843, 0.7676], ["O", 0.6253, 0.2817, 0.9583], ["O", 0.2137, 0.406, 0.9086], ["O", 0.3542, 0.7214, 0.9569], ["Hf", 0.3266, 0.3393, 0.9351], ["Be", 0.7595, 0.7706, 0.6923], ["O", 0.8425, 0.7859, 0.8405], ["O", 0.1881, 0.852, 0.9604], ["Hf", 0.5989, 0.1521, 0.9261], ["O", 0.257, 0.3535, 0.8155], ["Be", 0.8033, 0.8091, 0.8004], ["O", 0.1656, 0.3099, 0.6752], ["Be", 0.3691, 0.8398, 0.7327], ["O", 0.5352, 0.999, 0.9605], ["O", 0.4634, 0.3071, 0.7227], ["O", 0.1758, 0.0537, 0.7338], ["O", 0.8164, 0.6817, 0.9605], ["Be", 0.4905, 0.0395, 0.7855], ["O", 0.1991, 0.0899, 0.8011], ["Be", 0.6031, 0.9227, 0.8728], ["O", 0.2894, 0.7092, 0.8987], ["O", 0.6331, 0.0433, 0.7918], ["O", 0.7544, 0.9332, 0.749], ["O", 0.9224, 0.9724, 0.7964], ["Hf", 0.9448, 0.1231, 0.7649], ["O", 0.3398, 0.1625, 0.6773], ["Be", 0.9631, 0.5542, 0.8313], ["O", 0.428, 0.3378, 0.7822], ["Hf", 0.7486, 0.1703, 0.8268], ["Hf", 0.7048, 0.0181, 0.7058], ["O", 0.1731, 0.4834, 0.7817], ["O", 0.517, 0.8533, 0.7236], ["O", 0.8948, 0.3763, 0.8446], ["Hf", 0.8314, 0.4328, 0.8859], ["O", 0.9786, 0.4749, 0.6764], ["O", 0.684, 0.8505, 0.6768], ["O", 0.449, 0.6361, 0.7596], ["Be", 0.5437, 0.7531, 0.8294], ["O", 0.9617, 0.1462, 0.9078], ["O", 0.3026, 0.9283, 0.7203], ["Hf", 0.6778, 0.6417, 0.9318], ["O", 0.5681, 0.9286, 0.9106], ["O", 0.1185, 0.7762, 0.779], ["O", 0.8152, 0.1752, 0.6754], ["Hf", 0.2474, 0.9806, 0.7696], ["O", 0.1121, 0.5936, 0.8221], ["Be", 0.3226, 0.2526, 0.8097], ["O", 0.1634, 0.3223, 0.9605], ["O", 0.6747, 0.4748, 0.8533], ["Hf", 0.2008, 0.9976, 0.9279], ["O", 0.8603, 0.1531, 0.9594], ["Hf", 0.3881, 0.0507, 0.8523], ["Hf", 0.0446, 0.9951, 0.8322], ["Be", 0.567, 0.3299, 0.8406], ["O", 0.591, 0.2725, 0.8907], ["O", 0.984, 0.4828, 0.7357], ["O", 0.3069, 0.6523, 0.6781], ["O", 0.3155, 0.1663, 0.9582], ["Hf", 0.0086, 0.3219, 0.9297], ["O", 0.0909, 0.7983, 0.9084], ["Hf", 0.2701, 0.3245, 0.8681], ["O", 0.6468, 0.6722, 0.7203], ["O", 0.8854, 0.8667, 0.7141], ["O", 0.5199, 0.0172, 0.6763], ["O", 0.4898, 0.5164, 0.6766], ["Be", 0.7817, 0.7982, 0.7412], ["O", 0.2393, 0.1743, 0.9034], ["Be", 0.8144, 0.6189, 0.8395], ["O", 0.1586, 0.9216, 0.8556], ["Hf", 0.2463, 0.69, 0.7872], ["O", 0.5991, 0.7805, 0.8616], ["O", 0.5918, 0.2089, 0.8327], ["O", 0.7873, 0.6558, 0.6752], ["Hf", 0.1676, 0.6854, 0.9344], ["O", 0.3734, 0.0052, 0.9082], ["O", 0.3262, 0.4427, 0.723], ["Be", 0.4091, 0.8743, 0.8957], ["O", 0.4992, 0.5006, 0.9573], ["Be", 0.2056, 0.5438, 0.8886], ["O", 0.0095, 0.9868, 0.9547], ["O", 0.1288, 0.7878, 0.6735], ["Be", 0.4762, 0.279, 0.7571], ["O", 0.4167, 0.7411, 0.8116], ["O", 0.6544, 0.8279, 0.9565], ["O", 0.9477, 0.6314, 0.8614], ["Be", 0.0664, 0.7778, 0.8741], ["O", 0.6525, 0.7795, 0.8041], ["O", 0.6718, 0.347, 0.6783], ["Hf", 0.1173, 0.6337, 0.7036], ["O", 0.2627, 0.6763, 0.7355], ["O", 0.4567, 0.1317, 0.7603], ["Be", 0.7429, 0.796, 0.8675], ["Be", 0.523, 0.8612, 0.9455], ["O", 0.7367, 0.053, 0.8584], ["O", 0.0413, 0.506, 0.9591], ["Hf", 0.3145, 0.4306, 0.769], ["Hf", 0.9023, 0.612, 0.7629], ["O", 0.2206, 0.4778, 0.8584], ["Hf", 0.8371, 0.3348, 0.709], ["O", 0.4589, 0.4324, 0.8964], ["O", 0.8082, 0.2783, 0.914], ["O", 0.3657, 0.9986, 0.8097], ["Hf", 0.6366, 0.4894, 0.7015], ["O", 0.0594, 0.0239, 0.6729], ["O", 0.4614, 0.9296, 0.8622], ["O", 0.1411, 0.2459, 0.7516], ["O", 0.6495, 0.1612, 0.7223], ["O", 0.7324, 0.5243, 0.9085], ["Hf", 0.5672, 0.8434, 0.7731], ["Hf", 0.0941, 0.4006, 0.8228], ["Hf", 0.2376, 0.245, 0.7062], ["O", 0.879, 0.1848, 0.7292], ["O", 0.3965, 0.2575, 0.8432], ["O", 0.0431, 0.5001, 0.9018], ["O", 0.0848, 0.1652, 0.8521], ["Hf", 0.8517, 0.9889, 0.933], ["Be", 0.5927, 0.4211, 0.8883], ["O", 0.7447, 0.4654, 0.7356], ["Hf", 0.0755, 0.9017, 0.7026], ["O", 0.8215, 0.7353, 0.7693]]}, "definitions": "The barrier for holes is the channel's valence edge less the insulator's, and that for electrons is the insulator's conduction edge less the channel's. By our own rule, the glass's valence edge passes over one filled level for every 20 anions, which in oxides usually puts it 0.2 to 0.7 eV under the highest, and with nitrogen can put it further. Its conduction edge passes over up to as many empty levels that are spread over fewer than ten atoms.", "run_times": ["r²SCAN and HSE06 on the channel's crystal (4 atoms): 11 s on 16 vCPUs (Intel Xeon).", "melt, quench and vibrations of the glass with PET-MAD, 6 runs (112 atoms): 1,056 to 1,323 s each on 4 vCPUs (Intel Xeon).", "r²SCAN relaxation of the glass in the DFT code, 6 runs (112 atoms): 329 to 565 s each on 16 vCPUs (Intel Xeon).", "levels of the glass in the DFT code, once with HSE06 and twice with dielectric-dependent PBE0, 6 runs (112 atoms): 555 to 1,049 s each on 16 vCPUs (Intel Xeon).", "melt and quench of the insulator on the channel with PET-MAD, 10 runs (294 atoms): 587 to 2,249 s each on 16 vCPUs (AMD EPYC, Intel Xeon).", "r²SCAN relaxation of the stack in the DFT code, 10 runs (384 atoms): 339 to 1,021 s each on 16 vCPUs (Intel Xeon)."]}